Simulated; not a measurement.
{"formula": "NbNiSi", "space_group": "Pnma", "property": "Bader charges", "method": {"name": "r²SCAN, with Bader's analysis of the density", "program": "our DFT code", "known_error": "In our tests on over 100 crystals, our DFT code's and VASP's mean charges of an element differed by 0.01 e in the median, and by about 0.3 e at most, in perchlorates, where our DFT code's match a calculation with all the electrons."}, "notes": ["A Bader charge is not an oxidation state: in a salt it's usually smaller, and in an alloy it also counts how the atoms share the space.", "Our own script averages the atoms' charges, and gives any maximum of the density on a bond between two like atoms of a non-metal or metalloid to those atoms.", "Electrons between the atoms, as in an electride, count as an atom's unless the density has a maximum there."], "structure": {"cell": {"a": 6.214, "b": 3.669, "c": 7.049}, "sites": [["Nb", "4c", 0.0187, 0.25, 0.1761], ["Ni", "4c", 0.152, 0.25, 0.5671], ["Si", "4c", 0.2809, 0.25, 0.8832]], "relaxed_in": "r²SCAN", "starting_structure": "a calculated one from the Materials Project"}, "values": {"mean_charges_e": {"Nb": 1.13, "Ni": -0.63, "Si": -0.51}, "mean_basin_volumes_Å3": {"Nb": 13.7, "Ni": 12.5, "Si": 14.0}}, "ground_state": {"method": "r²SCAN", "program": "our DFT code", "energy_above_hull_meV_per_atom": 0, "magnetic_order": "none"}, "run_times": {"this_property": ["Our DFT code, r²SCAN single point with Bader charges (12 atoms, 540 k-points): 28 s on 4 vCPUs (AMD EPYC)."]}}